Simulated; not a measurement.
{"formula": "ScRhF6", "space_group": "R-3", "property": "infrared spectrum", "method": {"name": "r²SCAN, from the harmonic vibrations at Γ and the Born charges", "program": "dft", "known_error": "In our tests of r²SCAN on 200 measured infrared and Raman lines of 41 crystals, half of the frequencies were within 1.6% and nine in ten within 7%, soft ones worst, but no intensity was compared with a measurement."}, "notes": ["By symmetry, the optical modes are 3Ag + 3Eg, seen in Raman spectra alone; and 4Au + 4Eu, seen in infrared spectra alone.", "Only a few kinds of bond are examined in naming a mode's motion, so it may also stretch others.", "The lines are at their harmonic, transverse frequencies. Stability away from Γ wasn't calculated. Intensities are areas, averaged over directions and for a mole of the formula as it's written. A relative one has the largest as 100, and is null where symmetry forbids the line. Brackets give the direction of the field that is absorbed. Only the main shares of the kinetic energy are given.", "The remaining notes are on the crystal's structure and ground state.", "In our tests on compounds of Rh, Ir, Pd, Pt or Au with oxygen or a halogen, the gap in r²SCAN was typically 30 to 50% narrower than HSE06's, which may itself be too wide."], "values": {"infrared_active_lines": 8, "strongest_line_cm-1": 507, "its_intensity_km_per_mol": 1594, "total_intensity_km_per_mol": 3608, "highest_polar_longitudinal_frequency_cm-1": 669, "lines": [{"frequency_cm-1": 132, "symmetry": "Eg", "relative_intensity": null, "raman_active": true, "kinetic_energy": "F 100%"}, {"frequency_cm-1": 200, "symmetry": "Eu (⊥ c)", "relative_intensity": 3, "raman_active": false, "kinetic_energy": "F 94%"}, {"frequency_cm-1": 221, "symmetry": "Au (∥ c)", "relative_intensity": 4, "raman_active": false, "kinetic_energy": "F 70%, Sc 27%"}, {"frequency_cm-1": 233, "symmetry": "Ag", "relative_intensity": null, "raman_active": true, "kinetic_energy": "F 100%"}, {"frequency_cm-1": 233, "symmetry": "Eu (⊥ c)", "relative_intensity": 11, "raman_active": false, "kinetic_energy": "F 47%, Sc 34%, Rh 19%"}, {"frequency_cm-1": 239, "symmetry": "Ag", "relative_intensity": null, "raman_active": true, "kinetic_energy": "F 100%"}, {"frequency_cm-1": 248, "symmetry": "Au (∥ c)", "relative_intensity": 5, "raman_active": false, "kinetic_energy": "F 80%, Rh 15%"}, {"frequency_cm-1": 274, "symmetry": "Eg", "relative_intensity": null, "raman_active": true, "kinetic_energy": "F 100%"}, {"frequency_cm-1": 379, "symmetry": "Eu (⊥ c)", "relative_intensity": 29, "raman_active": false, "kinetic_energy": "Sc 41%, F 38%, Rh 21%", "motion": "stretches Sc–F"}, {"frequency_cm-1": 386, "symmetry": "Au (∥ c)", "relative_intensity": 15, "raman_active": false, "kinetic_energy": "Sc 50%, F 30%, Rh 20%", "motion": "stretches Sc–F"}, {"frequency_cm-1": 503, "symmetry": "Au (∥ c)", "relative_intensity": 61, "raman_active": false, "kinetic_energy": "F 76%, Rh 22%", "motion": "stretches Rh–F"}, {"frequency_cm-1": 507, "symmetry": "Eu (⊥ c)", "relative_intensity": 100, "raman_active": false, "kinetic_energy": "F 77%, Rh 20%", "motion": "stretches Rh–F"}, {"frequency_cm-1": 550, "symmetry": "Eg", "relative_intensity": null, "raman_active": true, "kinetic_energy": "F 100%", "motion": "stretches Rh–F and Sc–F"}, {"frequency_cm-1": 629, "symmetry": "Ag", "relative_intensity": null, "raman_active": true, "kinetic_energy": "F 100%", "motion": "stretches Rh–F and Sc–F"}]}, "structure": {"cell": {"a": 5.125, "c": 13.944}, "sites": [["Sc", "3a", 0, 0, 0], ["Rh", "3b", 0, 0, 0.5], ["F", "18f", 0.0053, 0.3717, 0.2494]], "relaxed_in": "r²SCAN", "starting_structure": "a calculated one, made by putting other elements into a structure from the Materials Project or the Crystallography Open Database and relaxing it with the learned potential PET-OMat"}, "ground_state": {"method": "r²SCAN", "program": "dft", "energy_above_hull_meV_per_atom": 22, "magnetic_order": "none"}, "notes_on_the_results": {"notes": ["The Born charges, as means over directions and each element's atoms, are 4.25 for Sc, 2.96 for Rh and −1.20 for F. A line's dipole needn't follow from the mean Born charges, since their principal values run from −2.53 to −0.49 for F."]}, "run_times": {"this_property": ["r²SCAN DFPT Γ-point phonons, permittivity and Born charges with their ground state (8 atoms, 162 k-points, further k-points of its own for the field's response): 23 s on 16 vCPUs (AMD EPYC)."]}}